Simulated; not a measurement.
{"formula": "CsSmGeSe4", "space_group": "P2_12_12_1", "property": "the gap and the moments in a hybrid functional", "method": {"name": "a hybrid functional, starting from the crystal as relaxed in r²SCAN+rVV10", "program": "dft", "settings": {"hybrid": "B3LYP"}, "run_in": "B3LYP", "as_run": ["The DFT code calculated the crystal as relaxed in r²SCAN+rVV10, with no atom moved, in B3LYP, which has 20% exact exchange at every range, with parameters fitted to molecules."], "in_general": "Bands and any moments are made self-consistent in the hybrid from the ground state's magnetic order, with atoms held and without spin–orbit coupling. The less a crystal screens, the more exact exchange it needs. In our tests against 125 nonmagnetic solids' measured gaps, HSE06 was mostly nearer where PBE0 gave under 5 eV, which averaged 0.5 too wide. PBE0 was nearer above. Beyond 6.5 eV both fell short. The DFT code gives the levels and the moments, and our own scripts find the band edges among them.", "caveats": ["The 4f electrons of Sm are held in the core, so these bands lack their levels, some of which may really lie inside a gap.", "Our PAW files hold the 4f electrons of Sm in the core, as those of a trivalent ion, so its 4f moments and levels are left out unless a method treats that shell by name."]}, "notes": ["The DFT code calculated the crystal as relaxed in r²SCAN+rVV10, with no atom moved, in B3LYP, which has 20% exact exchange at every range, with parameters fitted to molecules.", "The 4f electrons of Sm are held in the core, so these bands lack their levels, some of which may really lie inside a gap."], "values": {"band_gap_by_B3LYP_in_eV": 2.94}, "structure": {"cell": {"a": 6.713, "b": 7.075, "c": 18.255}, "sites": [["Cs", "4a", -0.0012, 0.0085, 0.0304], ["Sm", "4a", 0.2066, 0.5165, 0.7265], ["Ge", "4a", 0.2113, 0.0186, 0.336], ["Se", "4a", 0.0541, 0.7385, 0.8568], ["Se", "4a", 0.0636, 0.5154, 0.0867], ["Se", "4a", 0.0953, 0.2574, 0.8498], ["Se", "4a", 0.1037, 0.0812, 0.2161]], "relaxed_in": "r²SCAN+rVV10", "starting_structure": "a measured one from the Crystallography Open Database"}, "notes_on_the_results": {"notes": ["Band gap (B3LYP): 2.94 eV, indirect, from Γ to the zone-boundary point k = (0.5, 0, 0). The least direct gap is 2.97 eV, at Γ. r²SCAN+rVV10's own gap is 2.05 eV, and its least direct gap is 2.10 eV. Here k is in the reciprocal axes of the conventional cell."]}, "run_times": {"this_calculation": ["B3LYP single point with band energies (28 atoms, 12 k-points, bands at 7 k-points): 5.9 min on 32 vCPUs (AMD EPYC)."]}}